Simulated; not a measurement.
{"material": "amorphous Zr₅₂Ta₃₈Al₁₀ oxide", "family": "amorphous high-κ oxides", "design": {"base": "Zr", "second": "Ta", "second_percent": 38, "third": "Al", "third_percent": 10, "fourth": null, "fourth_percent": 0, "nitrogen": 0}, "nominal_atomic_percent": {"Al": 3.18, "O": 68.15, "Ta": 12.1, "Zr": 16.56}, "method": "One cell of this glass, which learned potentials quenched from the melt and DFT then relaxed. One cell's values scatter about the glass's. Springs kept the hot anions from pairing. So fast a quench leaves more disorder than a real glass has, and the composition may really crystallise or unmix. VASP then calculated the cells in r²SCAN+rVV10 at one k-point, without spin. A cell counts as relaxed if no force is over 0.15 eV/Å. A learned potential proposes how the ions follow a strain or a field, and directions in which it slides are pinned. That can leave one cell's modulus a fifth too high. The moduli are Voigt's averages, an upper bound. Neighbours are counted within 1.32 times the cation's usual distance to its three nearest anions, and their means are over the cations. The mean bond length averages each kind of bond's median. The formation energy is from the elements' crystals and molecules, whose runs had their own cutoff and k-meshes, with no correction. The electrons' responses are plain r²SCAN's. The spectrum is of independent electrons on a finer mesh, with the empty bands raised by HSE06's shift. Tauc's line is fitted where α is 30,000 to 200,000 per cm, and no gap is given where it ends well below the cells' lowest transitions. The index is at 633 nm, from ε∞ in a finite field, with that spectrum's dispersion.", "check_against_measurements": {"summary": "Against measurements on dense films and bulk glasses of oxides and oxynitrides, this method's mean error, and its root-mean-square error in a change, were: density 1% low and 5% (45 cases); Young's modulus 18% low and 21% (29 cases); index 1% high and 3% (34 cases); dielectric constant κ 3% low and 37% (76 cases); Tauc gap 13% low and 23% (31 cases, and 1 with no value). Over amorphous materials of all sorts, they were 1% high and 2% for 50 bond lengths, and 1% high and 13% for 53 coordination numbers. No formation energy or thermal conductivity was compared.", "properties": {"density": {"bar": "met", "least_change_taken_as_resolved": "12%"}, "Young's modulus": {"bar": "missed, with an error in a change of 21% (23% among films), against a bar of 11% and 64% for predicting no change", "least_change_taken_as_resolved": "26%"}, "refractive index": {"bar": "missed, with an error in a change of 4.1% among films, against a bar of 3.5% and 19% for predicting no change", "least_change_taken_as_resolved": "7%"}, "dielectric constant κ": {"bar": "missed, with an error in a change of 37% (45% among films), against a bar of 15% and 90% for predicting no change", "least_change_taken_as_resolved": "57%"}, "Tauc gap": {"bar": "missed, with an error in a change of 23%, against a bar of 9% and 39% for predicting no change", "least_change_taken_as_resolved": "26%"}, "mean bond length": {"bar": "missed, with an error in a change of 2.7% among films, against a bar of 2% and 22% for predicting no change", "least_change_taken_as_resolved": "4%"}, "mean coordination number": {"bar": "missed, with an error in a change of 13% (15% among films), against a bar of 10% and 69% for predicting no change", "least_change_taken_as_resolved": "17%"}}}, "known_limit": "In the comparison with measurements, five of nine films with much La or Zr had a calculated κ of 1.6 to 1.8 times the measured one, though two of LaLuO₃ had a third too little. So a rise in κ that comes from adding either may not be real.", "atoms_in_the_cell": {"Al": 4, "O": 70, "Ta": 12, "Zr": 17}, "density_g_per_cm3": 6.333, "youngs_modulus_gpa": 131.226, "mean_coordination": 5.97, "mean_bond_length_angstrom": 2.05, "formation_energy_ev_per_atom": -3.374, "bulk_modulus_gpa": 111.669, "shear_modulus_gpa": 50.311, "failures": [], "structure_from_the_learned_potential": {"cubic_cell_side_angstrom": 10.955, "positions_angstrom": {"Al": [[2.113, 3.167, 6.799], [1.812, 9.646, 7.561], [2.742, 7.138, 7.108], [4.519, 9.755, 6.113]], "O": [[5.654, 8.645, 0.651], [2.43, 0.013, 8.637], [1.321, 10.534, 6.095], [0.724, 2.67, 3.491], [1.797, 1.435, 10.939], [3.156, 7.65, 10.83], [7.299, 3.439, 0.175], [6.381, 9.406, 3.48], [3.743, 9.866, 4.442], [10.889, 6.28, 5.044], [4.71, 0.441, 6.778], [6.931, 2.324, 2.461], [2.417, 4.673, 9.716], [5.318, 7.059, 3.603], [3.875, 6.697, 8.388], [2.682, 7.051, 5.362], [6.349, 3.572, 4.761], [8.551, 0.068, 3.307], [3.091, 1.456, 2.912], [4.297, 4.911, 2.055], [10.166, 1.081, 5.212], [9.552, 8.572, 0.823], [7.865, 9.694, 9.839], [5.073, 5.517, 10.412], [9.383, 7.977, 8.695], [9.455, 2.33, 1.229], [9.715, 5.051, 2.561], [9.038, 2.961, 3.695], [1.446, 3.942, 1.227], [6.029, 8.852, 6.217], [3.766, 2.868, 7.584], [6.911, 7.05, 9.076], [6.71, 4.85, 2.198], [8.003, 4.454, 8.301], [4.027, 3.987, 4.342], [1.603, 4.996, 3.621], [10.29, 3.928, 9.966], [0.302, 7.582, 2.62], [6.782, 1.023, 9.398], [0.439, 6.536, 0.24], [0.515, 3.652, 6.163], [8.982, 4.207, 5.987], [1.149, 7.906, 7.539], [2.933, 9.815, 1.655], [10.301, 5.693, 8.089], [5.264, 10.846, 1.711], [7.538, 0.368, 0.799], [9.197, 2.002, 8.368], [6.699, 5.829, 5.166], [2.703, 2.014, 5.482], [8.621, 5.998, 0.427], [0.933, 9.575, 10.568], [5.712, 0.921, 4.338], [10.244, 8.979, 5.546], [8.235, 7.497, 6.44], [8.428, 10.333, 7.11], [1.041, 2.415, 8.238], [5.574, 9.321, 9.026], [0.712, 10.827, 3.126], [5.556, 5.025, 7.4], [4.966, 3.241, 9.68], [3.363, 8.898, 7.099], [6.32, 2.548, 7.009], [2.853, 7.525, 2.679], [4.546, 0.386, 10.296], [10.139, 0.564, 10.316], [4.182, 2.698, 1.096], [8.385, 7.424, 3.197], [0.027, 10.339, 8.188], [2.645, 4.954, 7.14]], "Ta": [[1.592, 6.795, 3.918], [5.432, 4.019, 0.556], [5.495, 5.097, 3.696], [10.132, 10.601, 6.373], [4.036, 4.699, 8.514], [0.868, 4.78, 10.691], [8.361, 3.641, 2.045], [9.53, 6.994, 1.843], [0.966, 0.89, 9.374], [6.237, 10.352, 10.744], [7.074, 4.264, 6.525], [6.803, 0.475, 2.853]], "Zr": [[4.859, 2.231, 5.497], [10.084, 3.642, 7.742], [8.483, 1.827, 10.222], [7.051, 7.827, 4.711], [2.737, 3.449, 2.722], [10.583, 4.17, 4.426], [2.157, 0.288, 4.411], [10.216, 1.206, 3.108], [10.286, 7.244, 6.733], [3.381, 0.713, 1.011], [5.006, 1.427, 8.546], [1.674, 8.276, 0.916], [9.916, 9.464, 10.036], [4.577, 8.88, 2.654], [8.62, 6.059, 9.387], [7.35, 8.794, 7.929], [4.931, 7.558, 9.936]]}}, "structure_relaxed_by_dft": {"cubic_cell_side_angstrom": 10.908, "positions_angstrom": {"Al": [[2.169, 3.276, 6.72], [1.748, 9.677, 7.575], [2.756, 7.107, 7.191], [4.453, 9.687, 6.108]], "O": [[5.757, 8.539, 0.704], [2.255, 0.197, 8.575], [1.233, 10.545, 6.075], [0.638, 2.701, 3.457], [1.534, 1.496, 10.839], [3.302, 7.49, 0.063], [7.42, 3.487, 0.027], [6.324, 9.435, 3.457], [3.675, 9.774, 4.447], [10.838, 6.306, 5.01], [4.667, 0.437, 6.698], [6.291, 2.385, 1.993], [2.491, 4.647, 9.726], [5.375, 7.004, 3.543], [3.935, 6.678, 8.457], [2.738, 7.055, 5.428], [6.404, 3.518, 4.729], [8.299, 0.362, 3.31], [2.913, 1.372, 2.775], [4.39, 4.718, 2.045], [9.951, 1.221, 5.235], [9.417, 8.506, 0.827], [7.855, 9.613, 9.799], [5.157, 5.322, 10.426], [9.359, 7.847, 8.676], [9.394, 2.316, 1.196], [10.027, 5.11, 2.42], [8.872, 3.217, 3.46], [1.452, 4.006, 1.288], [5.963, 8.781, 6.228], [3.81, 2.903, 7.496], [6.998, 6.9, 9.128], [6.852, 4.819, 2.258], [8.103, 4.31, 8.252], [4.055, 3.984, 4.36], [1.681, 4.973, 3.702], [10.229, 4.009, 9.975], [0.38, 7.628, 2.645], [6.765, 0.963, 9.296], [0.437, 6.54, 0.199], [0.583, 3.739, 6.064], [8.992, 4.163, 5.922], [1.13, 7.902, 7.546], [2.83, 9.759, 1.714], [10.344, 5.64, 8.033], [5.124, 10.74, 1.593], [7.455, 0.373, 0.764], [9.644, 1.824, 8.47], [6.665, 5.793, 5.199], [2.679, 2.064, 5.384], [8.653, 5.814, 0.575], [0.982, 9.379, 10.493], [5.461, 0.997, 4.175], [10.13, 8.994, 5.511], [8.191, 7.434, 6.422], [8.336, 10.261, 7.096], [1.139, 2.657, 8.173], [5.561, 9.15, 9.038], [0.551, 10.827, 3.2], [5.642, 4.998, 7.464], [4.962, 3.103, 9.652], [3.31, 8.917, 7.175], [6.342, 2.512, 6.972], [2.901, 7.431, 2.725], [4.465, 0.299, 10.183], [10.054, 0.434, 10.427], [3.869, 2.624, 0.935], [8.431, 7.366, 3.299], [10.86, 10.3, 8.165], [2.707, 5.029, 7.159]], "Ta": [[1.649, 6.773, 3.997], [5.42, 3.697, 0.648], [5.567, 5.024, 3.683], [10.016, 10.633, 6.336], [4.101, 4.659, 8.554], [0.919, 4.782, 10.66], [8.541, 3.968, 1.722], [9.582, 7.035, 1.925], [0.715, 1.079, 9.21], [6.168, 10.227, 10.667], [7.09, 4.234, 6.5], [6.563, 0.608, 2.713]], "Zr": [[4.837, 2.272, 5.494], [10.146, 3.645, 7.638], [8.438, 1.714, 10.228], [6.987, 7.825, 4.705], [2.708, 3.383, 2.751], [10.506, 4.222, 4.37], [2.119, 0.28, 4.361], [10.051, 1.303, 3.076], [10.241, 7.267, 6.71], [3.137, 0.663, 0.839], [4.974, 1.377, 8.486], [1.737, 8.163, 0.941], [9.93, 9.355, 9.993], [4.553, 8.825, 2.63], [8.695, 5.892, 9.412], [7.324, 8.678, 7.941], [5.056, 7.327, 10.04]]}}, "run_times": ["melt and quench on the learned potential PET-MAD-S 1.6 (with VASP's single points, to correct its pressure), 6 runs (97 to 104 atoms): 5,026 to 9,504 s each on 4 vCPUs (AMD EPYC).", "r²SCAN+rVV10 relaxation in VASP, 6 runs (97 to 104 atoms): 320 to 1,723 s each on 16 vCPUs (AMD EPYC, Intel Xeon).", "r²SCAN response to a field in VASP, 4 runs (97 to 104 atoms): 1,457 to 2,438 s each on 16 vCPUs (AMD EPYC).", "r²SCAN+rVV10 force constants in VASP, 4 runs (97 to 104 atoms): 453 to 1,020 s each on 16 vCPUs (AMD EPYC, Intel Xeon).", "r²SCAN+rVV10 elastic constants in VASP, 6 runs (97 to 104 atoms): 924 to 1,767 s each on 16 vCPUs (AMD EPYC, Intel Xeon).", "HSE06 levels in VASP, 4 runs (97 to 104 atoms): 206 to 435 s each on 16 vCPUs (AMD EPYC).", "r²SCAN optical spectrum in VASP, 4 runs (97 to 104 atoms): 909 to 1,387 s each on 16 vCPUs (AMD EPYC, Intel Xeon)."]}